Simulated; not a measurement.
{"film": "amorphous InGaZnO₄ of low density (5.53 g/cm³)", "defect": "one added H", "method": "Plane-wave PAW DFT in VASP 6.6.1, with the potentials In_d, Ga_d_GW, Zn, O and H, at 450 eV, in a periodic amorphous cell of about 72 metal atoms, made self-consistent at the one k-point (¼, ¼, ¼). Each run begins with a rough one in PBEsol, which in a charged cell gives a BRMIX warning, as it starts from neutral atoms. Every run is a single point at a structure that r²SCAN relaxed in our DFT code, in a cell that a learned potential had quenched. A defect's structure is a minimum from a search about one site. It needn't be the lowest there, nor its charge the stable one. The cell has one defect for about 100 O, and a uniform background cancels any charge. Its O are matched to the perfect film's by the least movement, which also names any vacant site, and a distance from the defect is from the nearest of that site and its H. r²SCAN and LAK are meta-GGAs, and HSE06 is a screened hybrid. A hyperfine coupling, as ESR or ENDOR sees it, is between the cell's one unpaired electron and a nucleus, with the atoms at rest, scalar relativity and no spin–orbit coupling. It has an isotropic (Fermi contact) part and a dipolar one, and its principal values include both. The core's polarisation is included for O, and left out for the metals. The nuclear g-factors are 5.586 for ¹H, −0.758 for ¹⁷O, 1.231 for ¹¹⁵In, 1.344 for ⁶⁹Ga and 0.350 for ⁶⁷Zn, from PySCF's table. An atom's spin is that within its own sphere, so the atoms' spins add up to less than one, and H's small sphere holds only about 37% of a neutral H atom's. The spread is the share of the atoms over which the spin lies, by the participation ratio of their spins' sizes. The pattern's standard deviation is that in field of all the ESR lines together, resolved splittings included, from the couplings of all the cell's In, Ga and H, taken as those isotopes, over all directions, at a g of 2 and in a much greater field. It isn't one line's width, and where one nucleus gives most of it, ESR may see separate lines. In, Ga and Zn count as bonded to O within 2.65, 2.35 and 2.5 Å, and to H within 2.45, 2.2 and 2.25, and H to O within 1.3. Sites with no such form, which can be most of them, give no value. Two sites that lead to one form count once, and a quantity is over those that have it in all its methods.", "film's_making": "The film is modelled by 8 cubic, periodic and stoichiometric cells of 168 atoms, with no surface and no hydrogen of their own. A learned potential cooled each from a melt, at 10 K/ps from 1,900 to 700 K, in a swollen box that it then released, which left it less dense, with wider voids. r²SCAN relaxed the cells to zero pressure, though a cube keeps a shear stress of about 1 GPa, and aged them: it put a vacancy (neutral, and +2) or a proton at each O, or a hydride beside each metal atom, relaxed, undid that and relaxed again, and kept any form that was over 0.04 eV lower with no O–O or metal–metal bond. A wider search can still find lower ones. A sputtered or ALD film isn't made so, and its structure may differ.", "known_errors": "Such a form is almost never the stable one, and many sites have none. Of about 2,100, 99% lay over the mean of the two neighbouring charges in HSE06, and a neutral H atom by 1.7 to 3.2 eV. In eight small radicals in r²SCAN, each element's largest principal values were on average within 3% of those of PySCF with all electrons. In another, whose spin lies in a p orbital of O, r²SCAN's isotropic part there was 50% too large, and HSE06's 4%. At a Zn with spin in its d shell, the core's term that is left out can exceed the isotropic coupling. In six defects' cells in r²SCAN, four k-points moved the largest isotropic coupling by at most 3%, though in three the gap closed, so a larger cell, which wasn't tried, might not hold the electron so. LAK's and HSE06's values are at r²SCAN's structure, and would differ at their own. No second code has repeated a film.", "lab_check": "Against the largest principal values at ten nuclei, of interstitial Zn in ZnSe, H in CaF₂, muonium in MgO and the radicals ZnH, GaO and InO, HSE06's median miss was 5%, with eight within 30%, which passes our bars of 15% and three quarters. r²SCAN's was 5%, and LAK's 6%. But the only Ga and In among them, in GaO and InO, were 46 and 68% too small in HSE06, 30 and 44% in r²SCAN, and 10 and 12% in LAK. We found no measured coupling of a vacancy, or in a film.", "summary_of": "Hyperfine couplings", "density_g/cm³": 5.53, "cells": 6, "the standard deviation of the whole ESR pattern at charge 0 (with a neutral H atom or a hole on O), in mT": {"how_many_of_those_are_of_a_form_that": {"relaxes to another structure in HSE06, and ionises": 6}, "mean": {"r²SCAN": 17.9, "LAK": 17.7, "HSE06": 19.3}, "standard_deviation": {"r²SCAN": 7.4, "LAK": 7.2, "HSE06": 6.5}, "least": {"r²SCAN": 10.3, "LAK": 10.2, "HSE06": 12.2}}, "¹H's isotropic coupling at an H that isn't a hydroxyl's at charge 0 (with a neutral H atom or a hole on O), in MHz": {"how_many_of_those_are_of_a_form_that": {"relaxes to another structure in HSE06, and ionises": 6}, "mean": {"r²SCAN": 776, "LAK": 765, "HSE06": 855}, "standard_deviation": {"r²SCAN": 162, "LAK": 165, "HSE06": 137}, "least": {"r²SCAN": 559, "LAK": 547}, "most": {"r²SCAN": 1009, "LAK": 1004, "HSE06": 1041}, "mean_by_the_atom's_neighbours,_or_for_a_hydroxyl's_H_by_its_O's": {"InZn (3 values)": {"r²SCAN": 892, "LAK": 885, "HSE06": 946}, "Zn2 (6 values)": {"r²SCAN": 683, "LAK": 670, "HSE06": 790}}}, "⁶⁷Zn's isotropic coupling at the metal with the most spin at charge 0 (with a neutral H atom or a hole on O), in MHz": {"values": 9, "how_many_of_those_are_of_a_form_that": {"relaxes to another structure in HSE06, and ionises": 6}, "mean": {"r²SCAN": -48, "LAK": -48, "HSE06": -49}, "standard_deviation": {"r²SCAN": 21, "LAK": 20, "HSE06": 20}, "least": {"r²SCAN": -72, "LAK": -73}, "most": {"r²SCAN": -7, "LAK": -7}}}